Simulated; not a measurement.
{"formula": "CdZn3O4", "space_group": "Pmn2_1", "property": "point defect", "of": {"defect": "interstitial Zn"}, "method": {"name": "DD-RSH-CAM supercell at one k-point, with the atoms held where r²SCAN left them after a search in PBEsol, and corrected for its size", "program": "VASP 6.6.1, with our DFT code for the band gap and the permittivities, and pydefect 0.10.1 for the correction"}, "notes": ["Charges from +2 to 0 were calculated, in a supercell of 64 atoms whose images lie 10.3 Å apart. There, at one mean-value k-point, away from Γ, VASP relaxed six defect structures with PBEsol, and then, with r²SCAN, the best at each charge that the defect held. A relaxation stops, often at its first step in the second functional, once it is predicted to gain under 4 meV more in the first or 8 meV in the second, and that gain is counted. One that runs out of steps may have up to 50 meV left. The size correction (after Kumagai and Oba) uses a static permittivity of 9.7 to 10.6 by axis.", "Only its likeliest places were calculated, so a lower one may have been missed. Only the nearest neighbours are listed, so longer bonds may be left out.", "The remaining notes are on the crystal's structure and ground state.", "The gap of an oxide of Zn, Cd, In or tetravalent Sn in r²SCAN is often half the real one."], "caution": "Some of these results are doubtful; see the notes after them.", "structure": {"cell": {"a": 6.657, "b": 5.757, "c": 5.338}, "sites": [["Cd", "2a", 0, 0.1637, 0], ["Zn", "2a", 0, 0.8226, 0.4986], ["Zn", "4b", 0.2486, 0.3361, 0.5005], ["O", "2a", 0, 0.1585, 0.583], ["O", "2a", 0, 0.8025, 0.129], ["O", "4b", 0.2325, 0.6545, 0.6319]], "relaxed_in": "r²SCAN", "starting_structure": "a calculated one from the Alexandria database"}, "values": {"host_band_gap_eV": 3.11, "stable_charges": [2, 1, 0], "further_charges_may_be_stable": true, "transition_levels": [{"charges": "+2/+1", "above_valence_band_eV": 3.02, "below_conduction_band_eV": 0.09, "kind": "shallow donor"}, {"charges": "+1/0", "above_valence_band_eV": 3.09, "below_conduction_band_eV": 0.02, "kind": "shallow donor"}]}, "ground_state": {"method": "r²SCAN", "program": "our DFT code", "energy_above_hull_meV_per_atom": 25, "magnetic_order": "none"}, "notes_on_the_results": {"notes": ["VASP then ran DD-RSH-CAM on two of the defect's structures and on the perfect cell, with the atoms held. Those are the states that were stable in r²SCAN or might become so, and the hybrid hasn't tested any other charge. The valence-band top is the perfect cell's highest level, moved by r²SCAN's step from its k-point to the true top, and the gap of 3.1 eV is DD-RSH-CAM's by our DFT code. DD-RSH-CAM's share of exact exchange falls from 100% at short range to 20% at long range, which is the inverse of the crystal's electronic permittivity, and is half way between at 0.4 Å.", "As the Fermi level rises through the gap, the defect's charge goes from +2 to +1, then 0. (+2/+1) is shallow: no deeper state of its electron was found, and a hydrogen-like model with a calculated band mass of 0.17 free-electron masses binds it by roughly 0.091 eV. (+1/0) is shallow: no deeper state of its electron was found, and a hydrogen-like model with a calculated band mass of 0.17 free-electron masses binds it by roughly 0.023 eV. No negative state was found to be stable in the gap.", "Counting from the valence-band top, the study from r²SCAN's energies, in HSE06's gap of 2.0 eV, has (+2/+1) shallow, about 0.091 eV from the conduction-band bottom by a hydrogen-like model; (+1/0) shallow, about 0.023 eV from the conduction-band bottom by a hydrogen-like model.", "At a charge of +2, it has 6 O at 2.04 to 2.37 Å and 2 Zn at 2.46 Å.", "In DD-RSH-CAM some of the charge is in a band at a charge of +1, so that state is left out.", "No run was made at a negative charge, since the search stops where PBEsol shows no level of the defect's own for more electrons, so such a state isn't ruled out.", "These further numbers aren't settled. A state at a charge of +1 isn't counted, since some of the charge is in a band. If it is counted, then by DD-RSH-CAM's own states, at +2 and +1, (+2/+1) lies 0.20 eV below the conduction-band bottom. The energy of so spread an electron depends on the cell. At its one k-point, the perfect crystal's lowest empty level lies 0.92 eV above the conduction-band bottom, and the electron gains up to 0.39 eV by exchange with itself.", "A shallow level's depth isn't the hybrid's own, since the model takes its mass and permittivity from the study in r²SCAN. In our tests on nine oxides of Zn, Cd or main-group metals, DD-RSH-CAM's gap was always wider than the measured one, by 0.7 eV on average. So this gap may be too wide, and levels may lie nearer one edge or both than is given.", "The remaining notes are on the crystal's structure and ground state.", "Learned potentials relaxed some other structures of this formula and put them higher, and DFT didn't calculate them, so one may still be lower."], "on_the_method": {"known_error": "This sort of defect wasn't checked systematically, but donors' levels deeper than 0.1 eV were 0.4 eV from measured ones on average, and anion vacancies' 0.2 eV."}}, "run_times": {"this_property": ["Our DFT code, r²SCAN DFPT permittivity and Born charges with their ground state (16 atoms, 200 k-points, 990-point k-mesh for the density and further k-points of its own for the field's response): 5.7 min on 16 vCPUs (AMD EPYC).", "Our DFT code, RPA@r²SCAN dielectric matrix at one q-point with its ground state (16 atoms, 2 k-points, 854 empty bands, 150 eV screening cutoff): 17 s on 16 vCPUs (Intel Xeon).", "Our DFT code, DD-RSH-CAM single point (16 atoms, 90 k-points): 2.2 min on 16 vCPUs (Intel Xeon).", "Our DFT code, r²SCAN single point (16 atoms, 48 k-points): 13 s on 4 vCPUs (Intel Xeon).", "Our DFT code, HSE06 single point (16 atoms, 90 k-points): 2.0 min on 16 vCPUs (Intel Xeon).", "Our DFT code, r²SCAN single point with band energies (16 atoms, 108 k-points, bands at 4 k-points): 26 s on 4 vCPUs (Intel Xeon).", "Our DFT code, r²SCAN DFPT Γ-point phonons, permittivity and Born charges with their ground state (16 atoms, 200 k-points, 990-point k-mesh for the density and further k-points of its own for the field's response): 4.9 min on 16 vCPUs (AMD EPYC).", "pydefect, finite-size charge corrections, 7 runs: 1 to 3 s each on 4 vCPUs (AMD EPYC), summing to 15 s.", "Its runs, timed or not, include those on the perfect crystal, and the semilocal search for the defect's structures."]}}